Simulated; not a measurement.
{"formula": "InGaMoO6", "space_group": "P4_2nm", "property": "relaxed structure and formation energy", "method": {"name": "r²SCAN", "program": "dft", "known_error": "On oxides and halides in our tests, it missed measured formation enthalpies by 0.07 eV per atom and volumes by 1% on average. Its competing phases and elements may have used any of our builds. Put on one zero, their energies agreed within 0.13 meV per atom in nine of ten, but about one magnetic run in fifty ended in another state."}, "notes": ["A learned potential took the relaxation's first steps, and DFT finished it. No distortion of lower symmetry was looked for, except any that an order of spins or orbitals brings, so the crystal may be unstable against one.", "The hull is built from a list of measured and predicted phases of these elements, in the same method. Most of those were relaxed by a learned potential and then loosely by DFT, which in a few left the potential's cell as it was.", "In our tests the cohesive energies of 22 transition metals missed by 0.4 eV per atom on average, and a compound carries its elements' errors in proportion.", "A label such as O1 counts that element's sites, in the structure's order.", "Our list of phases has no other structure of this formula, so none was compared.", "The gap in r²SCAN is typically 20 to 30% too narrow, by our tests."], "values": {"formation_energy_eV_per_atom": -1.947, "energy_above_hull_meV_per_atom": 91, "cohesive_energy_eV_per_atom": 5.05, "band_gap_eV": 1.43, "gap_is_direct": true, "least_direct_gap_eV": 1.43, "density_g_per_cm3": 6.16, "volume_Å3_per_atom": 11.27, "magnetic_order": "none", "dimensions_of_bonding": 3, "is_polar": true, "nearest_neighbours_Å": {"Mo–O": 1.87, "Ga–O": 1.97, "In–O": 2.12}, "neighbours": {"In": "6 O (2 at 2.12, 2 at 2.13 and 2 at 2.23 Å) [InO₆ octahedron, angles 75 to 102°]", "Ga": "6 O (2 at 1.97, 2 at 1.98 and 2 at 1.99 Å) [GaO₆ octahedron, angles 75 to 98°]", "Mo": "6 O (2 at 1.87, 2 at 1.93 and 2 at 1.96 Å) [MoO₆ octahedron, angles 76 to 96°]", "O1": "1 Mo at 1.96 Å, 1 Ga at 1.97 Å and 1 In at 2.12 Å", "O2": "1 Mo at 1.87 Å, 1 Ga at 1.98 Å (Mo–O–Ga 142°) and 1 In at 2.23 Å", "O3": "1 Mo at 1.93 Å, 1 Ga at 1.99 Å and 1 In at 2.13 Å"}, "shortest_distances_of_other_pairs_Å": {"In–Ga": 3.03, "In–Mo": 3.06, "Ga–Mo": 3.11}, "lowest_mixture_of_other_formulas": [{"formula": "In2Mo3O12", "space_group": "P2_1/c", "share_of_atoms": 0.63, "formation_energy_eV_per_atom": -2.044, "structure_is_from": "the Materials Project"}, {"formula": "Ga2O3", "space_group": "C2/m", "share_of_atoms": 0.185, "formation_energy_eV_per_atom": -2.087, "structure_is_from": "the Materials Project"}, {"formula": "InGaO3", "space_group": "P6_3/mmc", "share_of_atoms": 0.185, "formation_energy_eV_per_atom": -1.971, "structure_is_from": "the Materials Project"}], "energy_above_that_mixture_meV_per_atom": 91}, "structure": {"cell": {"a": 4.695, "c": 9.202}, "sites": [["In", "2a", 0, 0, 0], ["Ga", "2a", 0, 0, 0.3291], ["Mo", "2a", 0, 0, 0.6673], ["O", "4c", 0.1814, 0.1814, 0.4991], ["O", "4c", 0.204, 0.204, 0.8079], ["O", "4c", 0.2099, 0.2099, 0.1751]], "relaxed_in": "r²SCAN", "before_relaxation": {"source": "a calculated one from the Alexandria database", "space_group": "P4_2nm", "cell": {"a": 4.767, "c": 9.344}, "sites": [["In", "2a", 0, 0, 0], ["Ga", "2a", 0, 0, 0.3287], ["Mo", "2a", 0, 0, 0.6668], ["O", "4c", 0.181, 0.181, 0.4995], ["O", "4c", 0.203, 0.203, 0.8098], ["O", "4c", 0.2086, 0.2086, 0.1747]]}}, "notes_on_the_results": {"notes": ["Through its 6 O, In shares edges with 1 Ga and 1 Mo, and corners with 4 Ga and 4 Mo. Through its 6 O, Ga shares edges with 1 In and 1 Mo, and corners with 4 In and 4 Mo. Through its 6 O, Mo shares edges with 1 In and 1 Ga, and corners with 4 In and 4 Ga.", "The formation energy is relative to tetragonal In, α-Ga, bcc Mo and O₂ molecules.", "No moments survive from a start with parallel spins.", "The band gap is direct, at Γ."]}, "run_times": {"relaxation_and_ground_state": ["The learned potential PET-MAD, first guess at the structure, which DFT may not use (18 atoms): 12 s on 4 vCPUs (AMD EPYC).", "r²SCAN single point, 2 runs (18 atoms): 23 s (75 k-points, spin-polarised) and 23 s (192 k-points) on 4 vCPUs.", "r²SCAN relaxation (18 atoms, 75 k-points, 6 steps): 21 s on 4 vCPUs (AMD EPYC).", "r²SCAN single point with band energies (18 atoms, 75 k-points, bands at 58 k-points): 9 s on 16 vCPUs (AMD EPYC).", "r²SCAN single point with band energies (18 atoms, 75 k-points, bands at 3 k-points): 10 s on 4 vCPUs (AMD EPYC).", "Together these used 8.3 vCPU-minutes."]}}